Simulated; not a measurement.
{"formula": "W2SeS3", "space_group": "Pm", "property": "point defect", "of": {"defect": "Se on W's site", "site": ["W", "1a", 0, 0, 0]}, "method": {"name": "r²SCAN+rVV10 supercell at one k-point, searched from several starting structures in PBEsol, corrected for its size, and set against HSE06's band edges", "program": "VASP 6.6.1, with our DFT code for the band edges and the permittivity, and pydefect 0.10.1 for the correction", "known_error": "This sort of defect wasn't checked systematically, but donors' levels deeper than 0.1 eV were 0.4 eV from measured ones on average, and anion vacancies' 0.6 eV; formation energies were 0.5 eV off for Schottky and Frenkel pairs, nearly all in halides, and a like calculation of neutral oxygen vacancies was 0.8 eV off."}, "notes": ["Charges from +2 to −4 were calculated, in a supercell of 48 atoms whose images lie 9.7 Å apart. There, at one mean-value k-point, away from Γ, VASP relaxed 28 defect structures with PBEsol, and then, with r²SCAN+rVV10, the best at each charge that the defect held. A relaxation stops, often at its first step in the second functional, once it is predicted to gain under 4 meV more in the first or 8 meV in the second, and that gain is counted. One that runs out of steps may have up to 50 meV left. The size correction (after Kumagai and Oba) uses a static permittivity of 5.7 to 13.7 by axis. Of two sites it is on the one that is lowest at a charge of +2, by 0.10 eV in PBEsol. Its other charges were started only there, and on another site its levels may differ.", "The remaining notes are on the crystal's structure and ground state.", "The gap in r²SCAN+rVV10 is typically 20 to 30% too narrow, by our tests.", "With spin–orbit coupling a gap in r²SCAN+rVV10 is usually too narrow, so it needn't be nearer the real one than the gap without."], "caution": "Some of these results are doubtful; see the notes after them.", "structure": {"cell": {"a": 5.544, "b": 3.204, "c": 7.343, "beta": 120.31}, "sites": [["W", "1a", 0, 0, 0], ["W", "1b", 0.4943, 0.5, 0.9994], ["Se", "1a", 0.8442, 0, 0.2696], ["S", "1a", 0.5032, 0, 0.758], ["S", "1b", -0.0016, 0.5, 0.7539], ["S", "1b", 0.3274, 0.5, 0.2443]], "relaxed_in": "r²SCAN+rVV10", "starting_structure": "a calculated one from the Open Quantum Materials Database"}, "values": {"host_band_gap_eV": 1.54, "stable_charges": [0, -1, -2], "transition_levels": [{"charges": "0/-1", "above_valence_band_eV": 0.77, "below_conduction_band_eV": 0.77}, {"charges": "-1/-2", "above_valence_band_eV": 1.3, "below_conduction_band_eV": 0.24}], "formation_energy_with_fermi_level_at_valence_band_top_eV": {"+2": 4.85, "+1": 3.92, "0": 3.87, "-1": 4.64, "-2": 5.94, "-3": 8.14}, "formation_energy_with_fermi_level_in_mid_gap_eV": 3.87, "growth_for_these_energies": {"favours_the_defect": "most", "chemical_potentials_from_elements_at_0_K_eV": {"Se": 0.0, "W": -1.84}, "in_equilibrium_with": ["elemental Se", "solid WS₂ from the Materials Project"]}, "opposite_growth": {"chemical_potentials_from_elements_at_0_K_eV": {"Se": -0.92, "W": 0.0}, "in_equilibrium_with": ["elemental W", "solid WS₂ from the Materials Project"], "adds_to_formation_energy_eV": 2.76}, "unpaired_electrons": {"0": 0, "-1": 1, "-2": 0}, "capture_of_a_carrier": {"charge_before": 0, "captures": "electron", "zero_phonon_line_eV": 0.77, "relaxation_energy_eV": 0.03, "mean_phonon_energy_meV": null, "huang_rhys_factor": null, "classical_barrier_to_nonradiative_capture_eV": null, "emission_peak_if_radiative_eV": 0.74, "emission_width_at_300_K_eV": 0.1}}, "ground_state": {"method": "r²SCAN+rVV10", "program": "our DFT code", "energy_above_hull_meV_per_atom": 3, "magnetic_order": "none"}, "notes_on_the_results": {"notes": ["Aligned by the mean electrostatic potential, HSE06's valence-band top lies 0.22 eV below r²SCAN+rVV10's, and its conduction-band bottom 0.18 eV above r²SCAN+rVV10's, whose gap is 1.13 eV with the supercell's settings. These values leave out spin–orbit coupling, which narrows the ground state's gap by 0.13 eV. Unless it is said below, a deep level stays put while those edges move, so its depth changes by that edge's shift.", "No positive state was found to be stable in the gap (though the crossing (+1/0) lies only 0.05 eV inside the valence band).", "At a charge of 0, it has 3 S at 2.40 to 2.43 Å, 1 Se at 2.51 Å and 2 W at 2.76 Å, where W had 5 S at 2.41 Å and 1 Se at 2.53 Å (of which 2 S are now 2.96 to 3.01 Å away), and lies 0.7 Å off the site. At a charge of −1, with one unpaired electron and 67% of the atoms' spin on two W, it has 3 S at 2.39 to 2.43 Å, 1 Se at 2.51 Å and 2 W at 2.77 Å, where W had 5 S at 2.41 Å and 1 Se at 2.53 Å (of which 2 S are now 2.97 Å away), and lies 0.6 Å off the site. At a charge of −2, it has 3 S at 2.41 Å, 1 Se at 2.52 Å and 2 W at 2.79 Å, where W had 5 S at 2.41 Å and 1 Se at 2.53 Å (of which 2 S are now 2.96 Å away), and lies 0.6 Å off the site.", "These energies put the crystal 3 meV per atom above its competing phases of other formulas, which is within the functional's error, so it is taken as level with them, which narrows the chemical potentials' range or fixes them.", "At a charge of 0 the defect can capture an electron from the conduction-band bottom, which frees 0.77 eV. The atoms then move, by 0.7 amu^½ Å in mass-weighted distance, and give 0.03 eV to phonons, so the emission peaks at 0.74 eV. They relax too little within the cell for the phonons' energy to be told from noise, but by a classical estimate the band is 0.10 eV wide at half its height at 300 K. As it came, that energy is 38 meV, for a Huang–Rhys factor of 0.9, which is only for information. The two states' parabolas cross 4.2 eV up, which is the classical barrier to capture without light. Any error in HSE06's gap passes into these energies. With so little relaxation the barrier can't be told from noise either. In our tests in GaN, this method's emission peaks were 0.15 to 0.9 eV too low.", "That near the conduction-band bottom, and at so high a charge, (−1/−2) may not lie in the gap at all, given the error of the correction for the cell's size.", "With the Fermi level at the valence-band top, the formation energy is 10.62 eV at a charge of −4. By these runs that charge is never stable, and in a larger cell the defect may not keep it.", "At a charge of +2 and −3, where it isn't stable, the last carriers may be the band's own, which only so small a cell holds near the defect. Only the nearest neighbours are listed, so longer bonds may be left out.", "The remaining notes are on the crystal's structure and ground state.", "The crystal's relaxation moved far from the starting structure."]}, "run_times": {"this_property": ["Our DFT code, r²SCAN single point, 2 runs (6 atoms): 7 s (72 k-points) and 13 s (320 k-points) on 4 vCPUs (AMD EPYC).", "Our DFT code, r²SCAN single point with band energies, 3 runs (6 atoms): from 6 s (180 k-points, bands at 4 k-points) to 18 s (72 k-points, bands at 165 k-points) on 4 vCPUs (AMD EPYC), summing to 33 s.", "Our DFT code, HSE06 single point with band energies (6 atoms, 144 k-points, bands at 3 k-points): 67 s on 16 vCPUs (AMD EPYC).", "Our DFT code, r²SCAN DFPT Γ-point phonons, permittivity and Born charges with their ground state (6 atoms, 140 k-points, further k-points of its own for the field's response): 30 s on 16 vCPUs (AMD EPYC).", "pydefect, finite-size charge corrections, 30 runs: 1 to 4 s each on 4 vCPUs, summing to 74 s.", "Its runs, timed or not, include those on the perfect crystal, and any on an element, but not those behind its hull of competing phases."]}}